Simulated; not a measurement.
{"material": "amorphous Al₅₉Nb₄₁ oxide", "family": "amorphous high-κ oxides", "design": {"base": "Al", "second": "Nb", "second_percent": 41, "third": null, "third_percent": 0, "fourth": null, "fourth_percent": 0, "nitrogen": 0}, "nominal_atomic_percent": {"Al": 20.27, "Nb": 14.09, "O": 65.64}, "method": "One cell of this glass, which learned potentials quenched from the melt and DFT then relaxed. One cell's values scatter about the glass's. Springs kept the hot anions from pairing. So fast a quench leaves more disorder than a real glass has, and the composition may really crystallise or unmix. VASP then calculated the cells in r²SCAN+rVV10 at one k-point, without spin. A cell counts as relaxed if no force is over 0.15 eV/Å. A learned potential proposes how the ions follow a strain or a field, and directions in which it slides are pinned. That can leave one cell's modulus a fifth too high. The moduli are Voigt's averages, an upper bound. Neighbours are counted within 1.32 times the cation's usual distance to its three nearest anions, and their means are over the cations. The mean bond length averages each kind of bond's median. The formation energy is from the elements' crystals and molecules, whose runs had their own cutoff and k-meshes, with no correction. The electrons' responses are plain r²SCAN's. The spectrum is of independent electrons on a finer mesh, with the empty bands raised by HSE06's shift. Tauc's line is fitted where α is 30,000 to 200,000 per cm, and no gap is given where it ends well below the cells' lowest transitions. The index is at 633 nm, from ε∞ in a finite field, with that spectrum's dispersion.", "check_against_measurements": {"summary": "Against measurements on dense films and bulk glasses of oxides and oxynitrides, this method's mean error, and its root-mean-square error in a change, were: density 1% low and 5% (45 cases); Young's modulus 18% low and 21% (29 cases); index 1% high and 3% (34 cases); dielectric constant κ 3% low and 37% (76 cases); Tauc gap 13% low and 23% (31 cases, and 1 with no value). Over amorphous materials of all sorts, they were 1% high and 2% for 50 bond lengths, and 1% high and 13% for 53 coordination numbers. No formation energy or thermal conductivity was compared.", "properties": {"density": {"bar": "met", "least_change_taken_as_resolved": "12%"}, "Young's modulus": {"bar": "missed, with an error in a change of 21% (23% among films), against a bar of 11% and 64% for predicting no change", "least_change_taken_as_resolved": "26%"}, "refractive index": {"bar": "missed, with an error in a change of 4.1% among films, against a bar of 3.5% and 19% for predicting no change", "least_change_taken_as_resolved": "7%"}, "dielectric constant κ": {"bar": "missed, with an error in a change of 37% (45% among films), against a bar of 15% and 90% for predicting no change", "least_change_taken_as_resolved": "57%"}, "Tauc gap": {"bar": "missed, with an error in a change of 23%, against a bar of 9% and 39% for predicting no change", "least_change_taken_as_resolved": "26%"}, "mean bond length": {"bar": "missed, with an error in a change of 2.7% among films, against a bar of 2% and 22% for predicting no change", "least_change_taken_as_resolved": "4%"}, "mean coordination number": {"bar": "missed, with an error in a change of 13% (15% among films), against a bar of 10% and 69% for predicting no change", "least_change_taken_as_resolved": "17%"}}}, "atoms_in_the_cell": {"Al": 20, "Nb": 14, "O": 65}, "density_g_per_cm3": 4.054, "youngs_modulus_gpa": 139.004, "mean_coordination": 5.147, "mean_bond_length_angstrom": 1.896, "formation_energy_ev_per_atom": -3.063, "bulk_modulus_gpa": 112.819, "shear_modulus_gpa": 53.684, "failures": [], "structure_from_the_learned_potential": {"cubic_cell_side_angstrom": 10.583, "positions_angstrom": {"Al": [[6.514, 9.525, 9.087], [2.08, 3.58, 8.776], [6.551, 3.321, 2.742], [6.222, 7.229, 7.246], [3.699, 5.008, 3.499], [7.484, 4.748, 7.385], [6.441, 9.784, 6.019], [4.557, 2.47, 5.189], [3.196, 10.27, 1.74], [4.169, 8.143, 9.942], [4.39, 4.689, 6.651], [5.702, 5.823, 10.024], [8.079, 1.63, 7.882], [5.505, 6.548, 2.218], [7.701, 2.291, 5.145], [9.467, 0.265, 5.734], [7.979, 4.339, 10.289], [1.014, 2.024, 1.083], [9.924, 2.809, 3.257], [4.247, 7.49, 5.113]], "Nb": [[6.702, 9.665, 2.499], [2.477, 10.453, 5.126], [0.029, 3.851, 6.148], [9.432, 7.342, 6.609], [10.544, 9.911, 3.05], [4.244, 0.975, 8.075], [0.535, 5.03, 0.424], [0.246, 6.226, 3.541], [8.392, 7.605, 0.786], [3.899, 2.986, 0.808], [1.15, 8.469, 10.447], [2.146, 6.316, 7.707], [6.823, 1.764, 0.074], [0.878, 0.86, 8.464]], "O": [[0.445, 8.11, 3.588], [1.974, 5.707, 3.409], [5.074, 1.815, 9.781], [9.746, 0.869, 7.573], [2.697, 1.298, 1.144], [2.695, 1.869, 8.96], [0.93, 9.622, 8.927], [0.161, 1.319, 2.556], [7.679, 0.678, 6.137], [1.896, 3.539, 0.035], [7.174, 8.711, 10.496], [4.948, 9.951, 1.976], [9.465, 6.54, 4.961], [9.819, 7.778, 10.211], [6.898, 8.943, 7.543], [7.417, 3.378, 1.06], [6.763, 7.748, 2.463], [7.418, 0.498, 1.275], [9.896, 6.079, 1.92], [3.124, 8.776, 5.299], [3.266, 3.741, 2.332], [7.28, 5.98, 0.515], [0.589, 7.359, 7.318], [9.679, 2.148, 5.263], [5.441, 2.235, 1.678], [0.545, 9.633, 1.128], [0.601, 10.504, 5.16], [1.439, 6.681, 0.621], [4.746, 9.764, 9.214], [8.178, 2.957, 3.469], [3.934, 4.131, 5.023], [0.103, 3.533, 1.671], [6.821, 4.749, 9.031], [2.133, 10.092, 3.152], [7.553, 3.026, 6.821], [9.578, 4.957, 10.083], [2.958, 9.028, 0.477], [5.782, 8.022, 5.695], [9.329, 4.77, 7.036], [7.135, 0.571, 8.987], [9.225, 9.076, 6.224], [5.991, 5.404, 6.649], [10.503, 4.229, 4.201], [4.602, 2.605, 6.985], [4.3, 6.738, 3.549], [3.633, 6.434, 6.419], [2.694, 7.577, 9.019], [7.916, 6.643, 7.506], [5.349, 7.129, 8.822], [6.441, 10.048, 4.223], [8.187, 2.628, 9.47], [5.619, 4.849, 2.747], [3.303, 4.611, 8.024], [1.326, 5.14, 6.185], [0.935, 2.826, 7.538], [3.418, 1.351, 4.562], [4.807, 6.961, 0.627], [6.077, 2.506, 4.394], [5.013, 0.112, 6.612], [4.625, 4.423, 10.516], [2.495, 0.348, 7.143], [8.888, 8.927, 2.054], [0.347, 1.43, 10.109], [1.204, 5.213, 8.992], [9.049, 10.478, 3.957]]}}, "structure_relaxed_by_dft": {"cubic_cell_side_angstrom": 10.567, "positions_angstrom": {"Al": [[6.505, 9.503, 9.082], [2.082, 3.577, 8.774], [6.537, 3.316, 2.731], [6.214, 7.217, 7.236], [3.701, 4.993, 3.479], [7.472, 4.737, 7.375], [6.43, 9.767, 6.011], [4.536, 2.469, 5.183], [3.215, 10.247, 1.739], [4.162, 8.124, 9.932], [4.393, 4.683, 6.645], [5.684, 5.81, 10.013], [8.056, 1.629, 7.863], [5.501, 6.546, 2.222], [7.678, 2.289, 5.129], [9.445, 0.267, 5.706], [7.967, 4.333, 10.265], [1.019, 2.03, 1.085], [9.907, 2.804, 3.257], [4.241, 7.481, 5.107]], "Nb": [[6.728, 9.659, 2.507], [2.462, 10.436, 5.118], [0.025, 3.844, 6.14], [9.412, 7.335, 6.59], [10.539, 9.887, 3.032], [4.247, 0.976, 8.065], [0.526, 5.029, 0.413], [0.249, 6.206, 3.535], [8.385, 7.574, 0.794], [3.891, 2.963, 0.787], [1.155, 8.453, 10.421], [2.14, 6.31, 7.69], [6.824, 1.758, 0.081], [0.869, 0.86, 8.443]], "O": [[0.428, 8.098, 3.619], [1.972, 5.684, 3.345], [5.06, 1.821, 9.779], [9.724, 0.875, 7.553], [2.692, 1.28, 1.146], [2.702, 1.872, 8.964], [0.923, 9.608, 8.906], [0.187, 1.329, 2.568], [7.665, 0.676, 6.126], [1.89, 3.524, 0.048], [7.176, 8.688, 10.477], [4.97, 9.942, 1.971], [9.443, 6.491, 4.962], [9.819, 7.759, 10.208], [6.894, 8.928, 7.536], [7.424, 3.373, 1.056], [6.772, 7.734, 2.466], [7.453, 0.501, 1.277], [9.872, 6.083, 1.915], [3.12, 8.763, 5.309], [3.29, 3.698, 2.338], [7.261, 5.962, 0.512], [0.571, 7.351, 7.336], [9.666, 2.153, 5.246], [5.453, 2.223, 1.665], [0.541, 9.626, 1.126], [0.591, 10.48, 5.155], [1.447, 6.669, 0.626], [4.739, 9.747, 9.206], [8.159, 2.969, 3.466], [3.931, 4.136, 5.018], [0.078, 3.532, 1.654], [6.795, 4.735, 9.015], [2.155, 10.054, 3.154], [7.524, 3.02, 6.802], [9.554, 4.968, 10.048], [2.96, 9.013, 0.482], [5.778, 8.009, 5.685], [9.31, 4.741, 7.051], [7.093, 0.579, 8.96], [9.193, 9.064, 6.19], [5.99, 5.403, 6.628], [10.506, 4.222, 4.189], [4.593, 2.615, 6.983], [4.286, 6.734, 3.543], [3.63, 6.425, 6.413], [2.677, 7.565, 9.019], [7.908, 6.634, 7.501], [5.334, 7.116, 8.806], [6.432, 10.036, 4.225], [8.179, 2.626, 9.447], [5.613, 4.847, 2.743], [3.292, 4.61, 8.006], [1.31, 5.159, 6.159], [0.943, 2.829, 7.531], [3.354, 1.39, 4.577], [4.801, 6.953, 0.634], [6.052, 2.485, 4.377], [4.996, 0.112, 6.589], [4.606, 4.419, 10.494], [2.487, 0.363, 7.147], [8.884, 8.904, 2.055], [0.349, 1.435, 10.092], [1.207, 5.195, 8.989], [9.024, 10.485, 3.923]]}}, "run_times": ["melt and quench on the learned potential PET-MAD-S 1.6 (with VASP's single points, to correct its pressure), 6 runs (99 atoms): 4,131 to 8,561 s each on 4 vCPUs (AMD EPYC, Intel Xeon).", "r²SCAN+rVV10 relaxation in VASP, 6 runs (99 atoms): 363 to 1,526 s each on 16 vCPUs (AMD EPYC).", "r²SCAN response to a field in VASP, 4 runs (99 atoms): 1,070 to 2,387 s each on 16 vCPUs (AMD EPYC, Intel Xeon).", "r²SCAN+rVV10 force constants in VASP, 4 runs (99 atoms): 497 to 688 s each on 16 vCPUs (AMD EPYC).", "r²SCAN+rVV10 elastic constants in VASP, 6 runs (99 atoms): 537 to 1,365 s each on 16 vCPUs (AMD EPYC, Intel Xeon).", "HSE06 levels in VASP, 4 runs (99 atoms): 109 to 244 s each on 16 vCPUs (AMD EPYC, Intel Xeon).", "r²SCAN optical spectrum in VASP, 4 runs (99 atoms): 802 to 1,163 s each on 16 vCPUs (AMD EPYC, Intel Xeon)."]}